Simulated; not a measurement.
{"formula": "Sr2HoOsO6", "space_group": "C2/m", "property": "relaxed structure and formation energy", "method": {"name": "r²SCAN", "program": "our DFT code", "known_error": "On compounds of trivalent lanthanides with 4f in the core in our tests, it missed measured volumes by 1.5% and five formation enthalpies by 0.1 eV per atom on average. Its competing phases and elements may have used any of our builds. Put on one zero, their energies agreed within 0.13 meV per atom in nine of ten, but about one magnetic run in fifty ended in another state."}, "notes": ["A learned potential took the relaxation's first steps, and DFT finished it. No distortion of lower symmetry was looked for, except any that an order of spins or orbitals brings, so the crystal may be unstable against one.", "The values with spin–orbit coupling rest on a further run, with no atom moved and the spins started along c. All the others leave it out.", "The hull is built from a list of measured and predicted phases of these elements, in the same method. Most of those were relaxed by a learned potential and then loosely by DFT, which in a few left the potential's cell as it was.", "A label such as O1 counts that element's sites, in the structure's order.", "Ho is calculated as trivalent, with its 4f electrons held in the core, so their moment and levels are left out. Its PAW file is pslibrary's, regenerated with an added f projector that was set by agreement with VASP.", "Holding 4f in the core leaves false steps in formation energy from one lanthanide to the next. In our tests against measurement, and relative to La₂O₃, the sesquioxides in plain r²SCAN are bound too weakly by 0.4 eV for each Pr, 0.25 for Nd and 0.1 for Sm, and too strongly by up to 0.1 for Tb to Er and 0.2 for Tm. Gd's and Lu's, with 4f in the valence, are 0.15 and 0.2 too weak on that scale. The steps are smaller in alloys. The energy above the hull mostly cancels these steps. A frozen 4f shell overstates the lanthanides' contraction. In our r²SCAN tests against measured cells, insulators' volumes were typically 2% too large with Pr or Nd and 1 to 2% too small with Dy to Tm, against 0.5% too large with Y, La or Lu.", "Its gap is called direct or indirect in the zone of the magnetic cell, which is twice as large as the crystal's primitive cell and folds its bands.", "Its values with spin–orbit coupling are our DFT code's without it, plus the changes that VASP finds in r²SCAN, since our DFT code can't add it with our PAW files that hold 4f electrons in the core.", "The magnetic orders were compared without spin–orbit coupling, which is strong on Os, and can change which is lowest.", "r²SCAN can choose the wrong magnetic order, or give one to a crystal that really has none."], "caution": "Some of these results are doubtful; see the notes after them.", "values": {"formation_energy_eV_per_atom": -2.773, "energy_above_hull_meV_per_atom": 0, "band_gap_eV": 0.93, "gap_is_direct": false, "least_direct_gap_eV": 1.17, "density_g_per_cm3": 7.58, "volume_Å3_per_atom": 13.72, "magnetic_order_without_4f_moments": "antiferromagnetic", "kind_of_order_is_decided_in_this_method": true, "net_moment_without_4f_moments_μB_per_formula_unit": 0.0, "formation_energy_with_spin_orbit_eV_per_atom": -2.766, "band_gap_with_spin_orbit_eV": 0.83, "dimensions_of_bonding": 3, "is_polar": false, "nearest_neighbours_Å": {"Os–O": 1.96, "Ho–O": 2.2, "Sr–O": 2.53}, "neighbours": {"Sr": "12 O at 2.53 to 3.31 Å [distorted SrO₁₂ cuboctahedron]", "Ho": "6 O (4 at 2.20 and 2 at 2.21 Å) [HoO₆ octahedron, angles 87 to 93°]", "Os": "6 O (4 at 1.96 and 2 at 1.97 Å) [OsO₆ octahedron]", "O1": "1 Os at 1.97 Å, 1 Ho at 2.21 Å and 3 Sr (1 at 2.53 and 2 at 2.93 Å)", "O2": "1 Os at 1.96 Å, 1 Ho at 2.20 Å and 4 Sr (2 at 2.62 to 2.65 and 2 at 3.13 to 3.22 Å)"}, "shortest_distances_of_other_pairs_Å": {"Sr–Os": 3.5, "Sr–Ho": 3.52}, "lowest_mixture_of_other_formulas": [{"formula": "Sr2OsO5", "space_group": "C2/m", "share_of_atoms": 0.4, "formation_energy_eV_per_atom": -2.281, "structure_is_from": "our own calculations"}, {"formula": "Sr3OsO6", "space_group": "P-1", "share_of_atoms": 0.333, "formation_energy_eV_per_atom": -2.449, "structure_is_by_analogy": true}, {"formula": "Ho2O3", "space_group": "Ia-3", "share_of_atoms": 0.25, "formation_energy_eV_per_atom": -3.946, "structure_is_from": "the Materials Project"}, {"formula": "Os", "share_of_atoms": 0.017}], "energy_above_that_mixture_meV_per_atom": -57}, "structure": {"cell": {"a": 9.961, "b": 5.771, "c": 5.832, "beta": 125.1}, "sites": [["Sr", "4i", 0.2474, 0, 0.738], ["Ho", "2a", 0, 0, 0], ["Os", "2d", 0, 0.5, 0.5], ["O", "4i", 0.2659, 0, 0.1892], ["O", "8j", 0.0421, 0.2622, 0.3085]], "relaxed_in": "r²SCAN", "before_relaxation": {"source": "a calculated one from the Open Quantum Materials Database", "space_group": "C2/m", "cell": {"a": 9.975, "b": 5.785, "c": 5.834, "beta": 125.13}, "sites": [["Sr", "4i", 0.2479, 0, 0.7373], ["Ho", "2a", 0, 0, 0], ["Os", "2d", 0, 0.5, 0.5], ["O", "4i", 0.2653, 0, 0.1846], ["O", "8j", 0.0444, 0.2614, 0.3099]]}}, "notes_on_the_results": {"notes": ["Through its 12 O, Sr shares faces with 6 Sr, 4 Ho and 4 Os, and corners with 12 Sr. Through its 6 O, Ho shares faces with 8 Sr, and corners with 6 Os. Through its 6 O, Os shares faces with 8 Sr, and corners with 6 Ho.", "The formation energy is relative to fcc Sr (ferromagnetic in r²SCAN, unlike the real metal; the moments lower that metal by about 8 meV per Sr atom), hcp Ho (taken without spin, though weak 5d moments would lower that metal by about 20 meV per atom in r²SCAN with 4f frozen), hcp Os and O₂ molecules.", "Another structure of this formula, one built by analogy with a form of Sr₂YOsO₆, in space group P2_1/c, lies 4 meV per atom below the crystal, which counts as a tie, and has nearly the same volume.", "In VASP's r²SCAN, the gap with spin–orbit coupling is 0.89 eV, against 0.98 eV without it.", "Without a U, the gap in r²SCAN of a compound with moments on an open d shell can be several times too narrow."]}, "run_times": {"relaxation_and_ground_state": ["The learned potential PET-OMat, first guess at the structure, which DFT may not use (10 atoms): 9 s on 4 vCPUs (Intel Xeon).", "Our DFT code, r²SCAN single point, 7 runs: from 12 s (10 atoms, 96 k-points, light settings) to 32 s (20 atoms, 48 k-points, spin-polarised, light settings) on 4 vCPUs (Intel Xeon), summing to 2.5 min.", "Our DFT code, r²SCAN single point, 8 runs (spin-polarised): from 4 s (20 atoms, 60 k-points, light settings) to 14 s (10 atoms, 384 k-points) on 16 vCPUs, summing to 88 s.", "Our DFT code, r²SCAN relaxation, 2 runs (spin-polarised): 7 s (10 atoms, 5×5×5 k-mesh, 5 steps) and 9 s (20 atoms, 64 k-points, 4 steps) on 16 vCPUs (AMD EPYC).", "Our DFT code, r²SCAN single point with band energies, 2 runs (20 atoms, 150 k-points, spin-polarised): 11 s (bands at 14 k-points) and 20 s (bands at 233 k-points) on 16 vCPUs (AMD EPYC)."]}}